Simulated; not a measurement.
{"formula": "CaYAuSn", "space_group": "F-43m", "property": "relaxed structure and formation energy", "method": {"name": "r²SCAN", "program": "dft", "known_error": "On alloys and other crystals with few anions or none in our tests, it missed measured formation enthalpies by 0.05 eV per atom and volumes by 1.5% on average. Its competing phases and elements may have used any of our builds. Put on one zero, their energies agreed within 0.13 meV per atom in nine of ten, but about one magnetic run in fifty ended in another state."}, "notes": ["A learned potential took the relaxation's first steps, and DFT finished it. No distortion of lower symmetry was looked for, except any that an order of spins or orbitals brings, so the crystal may be unstable against one.", "The values with spin–orbit coupling rest on a further run, with no atom moved. All the others leave it out.", "The hull is built from a list of measured and predicted phases of these elements, in the same method. Most of those were relaxed by a learned potential and then loosely by DFT, which in a few left the potential's cell as it was.", "In our tests the cohesive energies of 22 transition metals missed by 0.4 eV per atom on average, and a compound carries its elements' errors in proportion.", "The states at the Fermi level are averaged over about 0.1 eV.", "Our list of phases has no other structure of this formula, so none was compared.", "r²SCAN puts grey tin, the reference for Sn, about 0.1 eV per atom too far below white tin, the metal (against the real difference in Mehl et al., arXiv:2010.07168). So a metal's formation energy can be about 0.1 eV too high for each Sn atom, as our fit to measured intermetallics also finds, with a wide scatter. That changes its energy above the hull only where elemental Sn is a competing phase."], "structure": {"cell": {"a": 7.405}, "sites": [["Ca", "4a", 0, 0, 0], ["Y", "4b", 0.5, 0.5, 0.5], ["Au", "4c", 0.25, 0.25, 0.25], ["Sn", "4d", 0.75, 0.75, 0.75]], "relaxed_in": "r²SCAN", "before_relaxation": {"source": "a calculated one from the Alexandria database", "space_group": "F-43m", "cell": {"a": 7.431}, "sites": [["Ca", "4a", 0, 0, 0], ["Y", "4b", 0.5, 0.5, 0.5], ["Au", "4c", 0.25, 0.25, 0.25], ["Sn", "4d", 0.75, 0.75, 0.75]]}}, "values": {"formation_energy_eV_per_atom": -0.819, "energy_above_hull_meV_per_atom": 69, "cohesive_energy_eV_per_atom": 4.04, "band_gap_eV": 0.0, "states_at_fermi_level_per_eV_per_atom": 0.31, "unenhanced_sommerfeld_coefficient_mJ_per_K2_per_mol_of_atoms": 0.72, "density_g_per_cm3": 7.27, "volume_Å3_per_atom": 25.37, "magnetic_order": "none", "formation_energy_with_spin_orbit_eV_per_atom": -0.818, "band_gap_with_spin_orbit_eV": 0.0, "states_at_fermi_level_with_spin_orbit_per_eV_per_atom": 0.3, "dimensions_of_bonding": 3, "is_polar": false, "nearest_neighbours_Å": {"Ca–Au": 3.21, "Ca–Sn": 3.21, "Y–Au": 3.21}, "neighbours": {"Ca": "4 Au at 3.21 Å, 4 Sn at 3.21 Å and 6 Y at 3.70 Å", "Y": "4 Au at 3.21 Å, 4 Sn at 3.21 Å and 6 Ca at 3.70 Å", "Au": "4 Ca at 3.21 Å and 4 Y at 3.21 Å", "Sn": "4 Ca at 3.21 Å and 4 Y at 3.21 Å"}, "shortest_distances_of_other_pairs_Å": {"Au–Sn": 3.7}, "lowest_mixture_of_other_formulas": [{"formula": "Ca2Sn", "space_group": "Pnma", "share_of_atoms": 0.375, "formation_energy_eV_per_atom": -0.766, "structure_is_from": "the Materials Project"}, {"formula": "YAuSn", "space_group": "F-43m", "share_of_atoms": 0.375, "formation_energy_eV_per_atom": -0.963, "structure_is_by_analogy": true}, {"formula": "YAu", "space_group": "Cmcm", "share_of_atoms": 0.25, "formation_energy_eV_per_atom": -0.957, "structure_is_from": "the Materials Project"}], "energy_above_that_mixture_meV_per_atom": 69}, "notes_on_the_results": {"notes": ["The formation energy is relative to fcc Ca, hcp Y (ferromagnetic in r²SCAN, unlike the real metal; the moments lower that metal by about 40 meV per Y atom), fcc Au and grey Sn.", "The YAuSn in the mixture lies 51 meV per atom below a measured form, which is in space group P6_3mc (COD 1510305).", "No lower state came from starting with parallel spins."]}, "run_times": {"relaxation_and_ground_state": ["The learned potential PET-MAD, first guess at the structure, which DFT may not use (4 atoms): 15 s on 4 vCPUs (AMD EPYC).", "r²SCAN single point, 4 runs (4 atoms): from 6 s (7×7×7 k-mesh, light settings) to 10 s (7×7×7 k-mesh, spin-polarised, light settings) on 4 vCPUs (AMD EPYC), summing to 34 s.", "r²SCAN relaxation, 2 runs (4 atoms, 4 steps): 9 s (7×7×7 k-mesh) and 28 s (13×13×13 k-mesh) on 4 vCPUs (AMD EPYC).", "r²SCAN single point with band energies, 4 runs (4 atoms, 432 k-points): from 6 s (bands at 7 k-points) to 23 s (bands at 256 k-points) on 4 vCPUs (AMD EPYC), summing to 52 s.", "r²SCAN single point with density of states (4 atoms, 11×11×11 k-mesh): 13 s on 4 vCPUs (AMD EPYC).", "r²SCAN+SOC single point with density of states (4 atoms, 11×11×11 k-mesh): 14 s on 16 vCPUs (AMD EPYC).", "Together these used 14 vCPU-minutes."]}}